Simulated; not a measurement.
{"formula": "CuAs2O6", "space_group": "C2/c", "property": "lattice thermal conductivity", "of": {"temperature_K": 300}, "method": {"name": "harmonic phonons by finite displacements in r²SCAN", "program": "Our DFT code for the forces and phonopy 4.13 for the interpolation, with our own scripts for the force constants and sums", "known_error": "In our tests of r²SCAN, 11 of 136 crystals with a measured structure had an imaginary mode, and in 7 crystals whose lowest mode was at 20i to 73i cm⁻¹, VASP's lay within 9 cm⁻¹ of it."}, "notes": ["Wavevectors q are in the reciprocal axes of the conventional cell.", "The remaining notes are on the crystal's structure and ground state.", "r²SCAN can choose the wrong magnetic order, or give one to a crystal that really has none."], "caution": "Some of these results are doubtful; see the notes after them.", "structure": {"cell": {"a": 10.374, "b": 9.001, "c": 5.271, "beta": 111.12}, "sites": [["Cu", "4e", 0, 0.1022, 0.25], ["As", "8f", 0.218, 0.4011, 0.2546], ["O", "8f", 0.1101, 0.0789, 0.6311], ["O", "8f", 0.1439, 0.4966, 0.4563], ["O", "8f", 0.1552, 0.2324, 0.1987]], "relaxed_in": "r²SCAN", "starting_structure": "a calculated one from the Alexandria database"}, "values": {"conductivity_W_per_m_K": null}, "ground_state": {"method": "r²SCAN", "program": "our DFT code", "energy_above_hull_meV_per_atom": 28, "magnetic_order": "antiferromagnetic"}, "notes_on_the_results": {"notes": ["No conductivity was calculated, since the Boltzmann equation needs every phonon to be real.", "There are imaginary modes at 1 of the 6 wavevectors that were calculated. The lowest calculated mode is 48i cm⁻¹ at the zone-boundary point q = (1, 0, 0). It has 57% of its kinetic energy on As and 41% on O, and moves the atoms mostly along b. O moves furthest. So the crystal would distort at 0 K, unless zero-point motion prevents it. Heat can make such a structure stable, which harmonic phonons can't show.", "The remaining notes are on the crystal's structure and ground state.", "The crystal lies 28 meV per atom above another structure of this formula, one from Alexandria in space group C2/m.", "Without a U, the gap in r²SCAN of a compound with moments on an open d shell can be several times too narrow."]}, "run_times": {"this_property": ["Our DFT code, r²SCAN single point, 125 runs (spin-polarised): from 29 s (18 atoms, 256 k-points) to 5.3 min (36 atoms, 128 k-points) on 16 vCPUs, summing to 4.0 h.", "Our DFT code, PBEsol+U single point, 4 runs (18 atoms, spin-polarised): from 19 s to 23 s (both of those: 45 k-points) on 4 vCPUs, summing to 81 s.", "Our DFT code, PBEsol+U single point (18 atoms, 175 k-points, spin-polarised): 30 s on 16 vCPUs (Intel Xeon).", "Our DFT code, PBEsol+U search for the lowest filling of the orbitals, 2 runs (18 atoms, 12 k-points, spin-polarised, light settings): 19 to 29 s each on 4 vCPUs.", "Our DFT code, PBEsol+U relaxation (18 atoms, 45 k-points, spin-polarised, 9 steps): 24 s on 16 vCPUs (AMD EPYC).", "Our DFT code, PBEsol+U single point with band energies, 3 runs (18 atoms, 175 k-points, spin-polarised): from 26 s (bands at 38 k-points) to 61 s (bands at 80 k-points) on 16 vCPUs, summing to 1.9 min.", "Our DFT code, PBEsol+U DFPT permittivity and Born charges with their ground state (18 atoms, 75 k-points, further k-points of its own for the field's response, spin-polarised): 64 s on 16 vCPUs (AMD EPYC).", "phonopy, phonon spectrum and thermal properties from given force constants (18 atoms): 5 s on 4 vCPUs (AMD EPYC).", "phonopy, phonon density of states from given force constants (18 atoms): 3 s on 4 vCPUs (AMD EPYC).", "Together these used 66 vCPU-hours."]}}